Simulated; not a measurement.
{"formula": "SrHfRh", "space_group": "P4/nmm", "property": "relaxed structure and formation energy", "method": {"name": "r²SCAN", "program": "dft", "known_error": "On alloys and other crystals with few anions or none in our tests, it missed measured formation enthalpies by 0.05 eV per atom and volumes by 1.5% on average. Its competing phases and elements may have used any of our builds. Put on one zero, their energies agreed within 0.13 meV per atom in nine of ten, but about one magnetic run in fifty ended in another state."}, "notes": ["A learned potential took the relaxation's first steps, and DFT finished it. No distortion of lower symmetry was looked for, except any that an order of spins or orbitals brings, so the crystal may be unstable against one.", "The values with spin–orbit coupling rest on a further run, with no atom moved. All the others leave it out.", "The hull is built from a list of measured and predicted phases of these elements, in the same method. Most of those were relaxed by a learned potential and then loosely by DFT, which in a few left the potential's cell as it was.", "In our tests the cohesive energies of 22 transition metals missed by 0.4 eV per atom on average, and a compound carries its elements' errors in proportion.", "The states at the Fermi level are averaged over about 0.1 eV.", "The formation energy is relative to fcc Sr (ferromagnetic in r²SCAN, unlike the real metal; the moments lower that metal by about 8 meV per Sr atom), hcp Hf and fcc Rh.", "Our list of phases has no other structure of this formula, so none was compared."], "structure": {"origin_choice": 2, "cell": {"a": 4.51, "c": 8.114}, "sites": [["Sr", "2c", 0.25, 0.25, 0.3463], ["Hf", "2a", 0.75, 0.25, 0], ["Rh", "2c", 0.25, 0.25, 0.8287]], "relaxed_in": "r²SCAN", "before_relaxation": {"source": "a calculated one from the Alexandria database", "space_group": "P4/nmm", "origin_choice": 2, "cell": {"a": 4.55, "c": 7.92}, "sites": [["Sr", "2c", 0.25, 0.25, 0.3511], ["Hf", "2a", 0.75, 0.25, 0], ["Rh", "2c", 0.25, 0.25, 0.8248]]}}, "values": {"formation_energy_eV_per_atom": -0.508, "energy_above_hull_meV_per_atom": 123, "cohesive_energy_eV_per_atom": 5.04, "band_gap_eV": 0.0, "states_at_fermi_level_per_eV_per_atom": 0.87, "unenhanced_sommerfeld_coefficient_mJ_per_K2_per_mol_of_atoms": 2.06, "density_g_per_cm3": 7.42, "volume_Å3_per_atom": 27.51, "magnetic_order": "none", "formation_energy_with_spin_orbit_eV_per_atom": -0.51, "band_gap_with_spin_orbit_eV": 0.0, "states_at_fermi_level_with_spin_orbit_per_eV_per_atom": 0.89, "dimensions_of_bonding": 3, "is_polar": false, "nearest_neighbours_Å": {"Hf–Rh": 2.65, "Sr–Rh": 3.49}, "neighbours": {"Sr": "5 Rh (4 at 3.49 and 1 at 3.91 Å), 4 Hf at 3.60 Å and 4 Sr at 4.05 Å", "Hf": "4 Rh at 2.65 Å, 4 Hf at 3.19 Å and 4 Sr at 3.60 Å [distorted cuboctahedron]", "Rh": "4 Hf at 2.65 Å and 5 Sr (4 at 3.49 and 1 at 3.91 Å)"}, "lowest_mixture_of_other_formulas": [{"formula": "HfRh", "space_group": "Cmcm", "share_of_atoms": 0.667, "formation_energy_eV_per_atom": -0.946, "structure_is_by_analogy": true}, {"formula": "Sr", "share_of_atoms": 0.333}], "energy_above_that_mixture_meV_per_atom": 123}, "notes_on_the_results": {"notes": ["No lower state came from starting with parallel or opposed spins."]}, "run_times": {"relaxation_and_ground_state": ["The learned potential PET-MAD, first guess at the structure, which DFT may not use (6 atoms): 11 s on 4 vCPUs (AMD EPYC).", "r²SCAN single point, 10 runs: from 9 s (6 atoms, 192 k-points, light settings) to 51 s (12 atoms, 128 k-points, spin-polarised, light settings) on 4 vCPUs (Intel Xeon), summing to 3.5 min.", "r²SCAN single point, 2 runs (12 atoms, spin-polarised, light settings): 11 s (128 k-points) and 20 s (96 k-points) on 16 vCPUs.", "r²SCAN relaxation (6 atoms, 216 k-points, 7 steps): 24 s on 4 vCPUs (Intel Xeon).", "r²SCAN single point with band energies (6 atoms, 294 k-points, bands at 144 k-points): 20 s on 4 vCPUs (Intel Xeon).", "r²SCAN single point with density of states (6 atoms, 128 k-points, 1,024-point k-mesh for the density of states): 21 s on 4 vCPUs (Intel Xeon).", "r²SCAN+SOC single point with density of states (6 atoms, 128 k-points, 1,024-point k-mesh for the density of states): 25 s on 16 vCPUs (Intel Xeon).", "Together these used 34 vCPU-minutes."]}}